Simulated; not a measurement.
{"formula": "LaYO3", "space_group": "Imma", "property": "vacancy", "of": {"defect": "Y vacancy", "charge": 0}, "method": {"name": "r²SCAN supercell, relaxed in a fixed cell", "program": "dft", "known_error": "In 25 pure metals the vacancy's energy was 0.3 eV from the measured one on average and up to 1.1 eV off, and five vacancies other than O's in compounds with a gap were 0.2 to 1.1 eV too low; no alloy or metallic compound was checked, and of magnetic compounds only two oxides, whose O vacancies were 0.3 and 0.9 eV too high."}, "notes": ["Only the neutral defect was calculated, though in a crystal with a gap a charged one may cost less.", "The remaining notes are on the crystal's structure and ground state.", "The gap in r²SCAN is typically 20 to 30% too narrow, by our tests."], "caution": "The crystal's structure or ground state is in some doubt; see the notes after the results.", "values": {"formation_energy_with_its_atom_put_in_its_element_eV": null, "element_as": null, "change_of_net_moment_muB": null}, "structure": {"cell": {"a": 6.009, "b": 8.673, "c": 5.939}, "sites": [["La", "4e", 0, 0.25, 0.47], ["Y", "4a", 0, 0, 0], ["O", "4e", 0, 0.25, 0.8606], ["O", "8g", 0.25, 0.0808, 0.25]], "relaxed_in": "r²SCAN", "starting_structure": "a calculated one from the Alexandria database"}, "ground_state": {"method": "r²SCAN", "program": "dft", "energy_above_hull_meV_per_atom": 53, "magnetic_order": "none"}, "notes_on_the_results": {"notes": ["Its energy isn't settled. Of the 23 atoms over 5.3 Å away, it moves 1 by more than the 0.5 Å that is allowed. The largest such move is O's 0.50 Å, so the supercell may be too small for it, or the crystal unstable. The crystal itself has a lower form, into which the defect lets it relax. With the atom put back, the supercell of 60 atoms relaxes to 18 meV per atom under the crystal, or 1.08 eV in all. There O has moved furthest, by 0.81 Å, and to within 0.1 Å the space group is Cc. In a supercell of 60 atoms that repeats every 10.4 Å, the calculation gave 13.44 eV for the vacancy, against hcp Y (space group P6_3/mmc, ferromagnetic in r²SCAN, unlike the real metal; the moments lower that metal by about 40 meV per Y atom). The vacancy is set against the supercell relaxed without it, which lies 1.08 eV under the undistorted crystal. The cell's net moment changed by 1.00 μB. A lone vacancy's energy in this crystal may be very different, so nothing here counts as a value. A learned potential (PET-OMat) finds the crystal itself ready to distort, as DFT does, so DFT started from the undistorted crystal. There was no general search for other minima, and one may be lower. Six further starting structures for DFT had a new bond between two of the vacancy's anions, or one anion moved into the empty site. One of the first kind gave the lowest form. Its lead over the other forms may include the crystal's own gain.", "The remaining notes are on the crystal's structure and ground state.", "Another structure of this formula, one from the Materials Project in space group Pnma, lies 37 meV per atom below the crystal."]}, "run_times": {"this_property": ["The learned potential PET-OMat, relaxations of a supercell with a vacancy (59 atoms, 1 defect position): 55 s on 16 vCPUs (AMD EPYC).", "r²SCAN relaxation in a fixed cell, 15 runs (6 k-points): from 19 s (59 atoms, 6 steps) to 5.6 min (59 atoms, spin-polarised, 11 steps) on 16 vCPUs, summing to 25 min.", "r²SCAN single point, 17 runs: from 11 s (59 atoms, 6 k-points, spin-polarised) to 2.0 min (59 atoms, 3×3×3 k-mesh, spin-polarised) on 16 vCPUs, summing to 11 min.", "r²SCAN single point, 2 runs (10 atoms): 7 s (36 k-points) and 17 s (162 k-points) on 4 vCPUs (Intel Xeon).", "Together these used 10 vCPU-hours.", "Its runs, timed or not, include those on the perfect crystal, but not any shared ones behind its element's energy."]}}